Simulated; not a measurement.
{"formula": "Ca3SiP4", "space_group": "Pnma", "property": "elastic stiffness", "method": {"name": "r²SCAN, from the stresses under strains of about 1% with the atoms relaxed, at 0 K", "program": "dft", "known_error": "In our tests of r²SCAN on semiconductors and insulators without moments, the bulk modulus was typically 6% from the measured one (167 crystals), and the shear modulus 4%, mostly too high (57)."}, "notes": ["The constants are the independent ones, in Voigt's notation, with x along a and y in the plane of a and b.", "The first three moduli are a polycrystal's, as Hill's means of Reuss's and Voigt's bounds, and they give the sound speeds and the Debye temperature. The hydrostatic bulk modulus is a single crystal's, in the limit of zero pressure. The minimum conductivity is Cahill's estimate of what vibrations alone would carry in the same solid fully disordered, at high temperature, and isn't the crystal's.", "An elastically stable crystal can still have unstable vibrations.", "The remaining notes are on the crystal's structure and ground state.", "The gap in r²SCAN is typically 20 to 30% too narrow, by our tests."], "structure": {"cell": {"a": 7.767, "b": 9.811, "c": 9.167}, "sites": [["Ca", "4c", 0.163, 0.25, 0.0818], ["Ca", "8d", 0.0491, 0.5497, 0.3092], ["Si", "4c", 0.2658, 0.25, 0.5441], ["P", "4c", 0.039, 0.25, 0.3953], ["P", "4c", 0.1952, 0.25, 0.773], ["P", "8d", 0.1275, 0.5436, 0.9622]], "relaxed_in": "r²SCAN", "starting_structure": "a calculated one from the Alexandria database"}, "values": {"bulk_modulus_GPa": 54.2, "shear_modulus_GPa": 31.5, "young_modulus_GPa": 79.2, "poisson_ratio": 0.26, "elastically_stable": true, "elastic_constants_GPa": {"C11": 99.2, "C12": 41.5, "C13": 19.2, "C22": 114, "C23": 33.7, "C33": 93.2, "C44": 22.6, "C55": 24.3, "C66": 46.1}, "density_g_per_cm3": 2.59, "hydrostatic_bulk_modulus_GPa": 53.4, "bulk_modulus_bounds_GPa": [53.4, 55.1], "shear_modulus_bounds_GPa": [30.3, 32.8], "universal_anisotropy_index": 0.44, "bulk_over_shear_modulus": 1.72, "young_moduli_along_x_y_z_GPa": [83.5, 89.6, 82.7], "linear_compressibilities_along_x_y_z_per_TPa": [6.92, 3.91, 7.89], "longitudinal_sound_speed_km_per_s": 6.1, "transverse_sound_speed_km_per_s": 3.49, "mean_sound_speed_km_per_s": 3.88, "debye_temperature_K": 413, "minimum_lattice_thermal_conductivity_W_per_m_K": 0.93}, "ground_state": {"method": "r²SCAN", "program": "dft", "energy_above_hull_meV_per_atom": 99, "magnetic_order": "none"}, "run_times": {"this_property": ["r²SCAN relaxation in a fixed cell for the elastic constants, 7 runs (32 atoms, 36 k-points): from 42 s (5 steps) to 1.7 min (7 steps) on 16 vCPUs (Intel Xeon), summing to 7.0 min."]}}